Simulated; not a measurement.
{"formula": "Eu2MgH6", "space_group": "P-3m1", "property": "electronic permittivity and Born charges", "method": {"name": "HSE06 perturbation theory, with the ions held, on the structure from r²SCAN, in its magnetic order", "program": "dft", "known_error": "In our tests of HSE06 on 15 magnetic insulators, beside four in which it gave no value or didn't finish, the electronic permittivity was typically 6% from the measured one, and no crystal's mean error was much over 10%, except in two compounds of Eu, whose values were 20 and 51% too high."}, "notes": ["The indices and the reflectance, at normal incidence, hold well below the gap and above the vibrations, and the polarisability is by Clausius and Mossotti's relation. A single permittivity is a mean over directions, and the single index and the reflectance follow from the mean electronic permittivity. The principal indices are listed lowest first, and the birefringence is their spread.", "Tensors have x along a and y in the plane of a and b, and a Born tensor is that of the atom at its site's listed position, with a row for each direction of the field.", "The remaining notes are on the crystal's structure and ground state.", "r²SCAN can make the volume of a compound of divalent Eu 5% too small.", "r²SCAN puts europium's filled 4f states too high, so the real gap may be much wider than r²SCAN's.", "r²SCAN can choose the wrong magnetic order, or give one to a crystal that really has none."], "caution": "Some of these results are doubtful; see the notes after them.", "structure": {"cell": {"a": 5.382, "c": 4.068}, "sites": [["Eu", "2d", "1/3", "2/3", 0.2612], ["Mg", "1a", 0, 0, 0], ["H", "6i", 0.1797, 0.8203, 0.7627]], "relaxed_in": "r²SCAN", "starting_structure": "a calculated one from the Materials Project"}, "values": {"electronic_permittivity": 5.51, "refractive_index": 2.35, "principal_refractive_indices": [2.321, 2.321, 2.401], "birefringence": 0.08, "reflectance_below_the_gap": 0.162, "electronic_polarisability_Å3_per_formula_unit": 14.6, "electronic_permittivity_tensor": [[5.39, 0, 0], [0, 5.39, 0], [0, 0, 5.76]], "born_charges_e": [{"site": "Eu", "mean": 2.27, "tensor": [[2.14, 0, 0], [0, 2.14, 0], [0, 0, 2.53]]}, {"site": "Mg", "mean": 1.79, "tensor": [[1.92, 0, 0], [0, 1.92, 0], [0, 0, 1.53]]}, {"site": "H", "mean": -1.06, "tensor": [[-0.97, -0.11, 0.08], [-0.11, -1.1, -0.05], [0.06, -0.03, -1.1]]}]}, "ground_state": {"method": "r²SCAN", "program": "dft", "energy_above_hull_meV_per_atom": 7, "magnetic_order": "ferromagnetic"}, "notes_on_the_results": {"notes": ["Where the gap without exact exchange is narrow or closed, as it is here, HSE06's electronic permittivity can be far off.", "The structure's stability wasn't tested in HSE06. In r²SCAN a vibration at Γ is imaginary, at 330i cm⁻¹."]}, "run_times": {"this_property": ["HSE06 single point (9 atoms, 96 k-points, spin-polarised): 17 s on 16 vCPUs (AMD EPYC).", "HSE06 DFPT permittivity and Born charges with their ground state (9 atoms, 96 k-points, further k-points of its own for the field's response, spin-polarised): 2.9 min on 32 vCPUs (AMD EPYC).", "Together these used 98 vCPU-minutes."]}}